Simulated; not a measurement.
{"subject": "Segregation of Mo to the coincidence interface of Ru(0001) with N-terminated TiN(111)", "series": ["Guests at the coincidence interface of Ru(0001) with N-terminated TiN(111), in which the guest changes", "Mo at the interfaces of Ru (hcp), in which the other material or the faces that meet changes"], "method": "Plane-wave PAW r²SCAN, at a cutoff of 510 eV, with no spin–orbit coupling, zero-point energy or entropy. The periodic cell has 187 sites and one guest for every 1.01 nm² of the interface, 10.8 Å from its images. Its size is fixed, and its second interface, whose atoms are held, is 12.3 Å away across the Ru. The learned potential PET-MAD proposed forms at the interface from 27 starts. r²SCAN relaxed 7 of those forms, mostly the likeliest to be lowest. The perfect crystal, in a cell of 96 sites, was searched likewise. The starts had the guest both on sites and in holes, and an atom that it replaces goes to the perfect crystal. A guest beside a vacancy wasn't tried, and a large one may lie lower there. Nor was it tried on the sites of the TiN or inside that, where it may lie lower. Relaxations ran to 0.015 eV/Å, looser than the program's default, on 4 k-points with a Gaussian smearing of 0.25 eV. Each energy is a single point on 27 k-points, at a smearing of 0.15 eV, with a search for lower electronic states, extrapolated to no smearing. In those the program solves a few k-points and interpolates to the rest, which isn't its default, and the search's trials take a coarser mesh. The other cells' meshes are about as dense. The other methods are such single points on r²SCAN's lowest structures, scaled to their own volume of Ru: PBEsol (480 eV, lengths × 0.9954) and RPBE (480 eV, lengths × 1.0116). Neighbours are an element's atoms up to 1.25 times as far as its nearest. A segregation energy is a form's energy less that of the guest's lowest form in the perfect crystal, so a negative one means that the interface binds it. Whether the guest would dissolve or precipitate isn't tested.", "known_errors": "In our tests on 6 cases at interfaces, twice the area moved the lowest segregation energy by 0.04 eV on average (8% of the mean size, and at most 0.11 eV), and the change in the work of separation by 0.07 eV on average (8% of the mean size, and at most 0.18 eV). Harder searches on other potentials found a form over 0.05 eV lower, in the bulk or at the interface, in none of 20 random cases, and on the faces in 4 of 20. None of those tests had a compound wire or SiO2. ", "lab_check": "Too few measurements could be compared to pass or fail our segregation energies at interfaces. Against the only one, a loosely measured enthalpy at Al's interface with Al₂O₃, r²SCAN bound the guest too weakly, by 57% of the measured size.", "clean_interface": {"method": "r²SCAN", "surface_cells_of_wire_and_partner": [16, 13], "angle_between_their_shortest_lattice_vectors_deg": 13.9, "wire_strain_percent": 0, "partner_principal_strains_percent": [0.3, 0.3], "wire_thickness_A": 12.3, "partner_thickness_A": 8.9, "wire_atoms_in_a_full_layer": 16, "wire_atoms_added_at_the_interface": 0, "wires_outer_layers": [{"atoms": 16, "spacing_from_the_partners_first_layer_A": 1.81}], "pairs_across_the_interface": {"Ru-N": {"shortest_A": 2.0, "within_2.6_A": {"pairs_per_nm2": 23.7, "mean_A": 2.21}}, "Ru-Ti": {"shortest_A": 2.84, "within_3.67_A": {"pairs_per_nm2": 36.5, "mean_A": 3.27}}}, "work_of_separation_J_m2": 2.63, "work_of_parting_one_layer_within_the_wire_J_m2": 5.77, "found_by": "learned potentials' searches over translations and the number of the wire's atoms, with the lowest forms relaxed in r²SCAN. The orientation and termination were chosen, and the interface was kept sharp."}, "in_the_perfect_crystal": [{"form": "in place of Ru", "r²SCAN": {"site_without_the_guest": {"neighbours": "12 Ru at a mean 2.67 Å", "Voronoi_volume_A3": 13.5}, "guest_to_neighbours_A": {"Ru": [2.65, 2.65, 2.65, 2.65, 2.65, 2.65, 2.72, 2.72, 2.72, 2.72, 2.72, 2.72]}, "guest_Voronoi_volume_A3": 13.7, "largest_move_of_the_host_A": 0.02, "guest_Bader_charge_e": 0.85, "guest_Hirshfeld_moment_muB": 0.0}, "PBEsol": {"guest_Hirshfeld_moment_muB": 0.0}, "RPBE": {"guest_Hirshfeld_moment_muB": 0.0}}], "at_the_interface": [{"form": "in place of Ru, 0.8 Å from the plane", "such_places_per_nm2": 2.96, "r²SCAN": {"site_without_the_guest": {"neighbours": "2 N at a mean 2.23 Å, 9 Ru at a mean 2.70 Å and 3 Ti at a mean 3.26 Å", "Voronoi_volume_A3": 12.6}, "guest_off_that_site_A": 0.31, "guest_to_neighbours_A": {"N": [2.12, 2.13, 2.4], "Ru": [2.66, 2.68, 2.69, 2.81, 2.81, 2.81, 2.83, 2.87, 2.88]}, "guest_Voronoi_volume_A3": 12.4, "largest_move_of_the_host_A": 0.18, "guest_Bader_charge_e": 1.2, "guest_Hirshfeld_moment_muB": 0.0, "segregation_energy_eV": -1.0}, "PBEsol": {"guest_Hirshfeld_moment_muB": 0.0}, "RPBE": {"guest_Hirshfeld_moment_muB": 0.0}}, {"form": "in place of Ru, 0.9 Å from the plane (the tightest site)", "such_places_per_nm2": 0.99, "r²SCAN": {"site_without_the_guest": {"neighbours": "3 N at a mean 2.43 Å, 9 Ru at a mean 2.67 Å and 1 Ti at a mean 2.84 Å", "Voronoi_volume_A3": 12.4}, "guest_to_neighbours_A": {"N": [2.21, 2.21, 2.21], "Ru": [2.67, 2.67, 2.67, 2.75, 2.75, 2.75, 2.82, 2.82, 2.82], "Ti": [2.71]}, "guest_Voronoi_volume_A3": 12.1, "largest_move_of_the_host_A": 0.12, "guest_Bader_charge_e": 1.23, "guest_Hirshfeld_moment_muB": 0.0, "segregation_energy_eV": -0.98}}, {"form": "in place of Ru, 0.9 Å from the plane", "such_places_per_nm2": 2.96, "r²SCAN": {"site_without_the_guest": {"neighbours": "2 N at a mean 2.34 Å and 9 Ru at a mean 2.66 Å", "Voronoi_volume_A3": 12.6}, "guest_to_neighbours_A": {"N": [2.07, 2.22], "Ru": [2.63, 2.64, 2.67, 2.67, 2.69, 2.71, 2.72, 2.76, 2.92]}, "guest_Voronoi_volume_A3": 12.4, "largest_move_of_the_host_A": 0.15, "guest_Bader_charge_e": 1.15, "guest_Hirshfeld_moment_muB": 0.0, "segregation_energy_eV": -0.6}}, {"form": "in place of Ru, 0.9 Å from the plane", "such_places_per_nm2": 2.96, "r²SCAN": {"site_without_the_guest": {"neighbours": "1 N at a mean 2.10 Å and 9 Ru at a mean 2.66 Å", "Voronoi_volume_A3": 12.7}, "guest_to_neighbours_A": {"N": [2.07, 2.33], "Ru": [2.6, 2.69, 2.71, 2.71, 2.71, 2.72, 2.74, 2.75, 2.75]}, "guest_Voronoi_volume_A3": 12.5, "largest_move_of_the_host_A": 0.18, "guest_Bader_charge_e": 1.12, "guest_Hirshfeld_moment_muB": 0.0, "segregation_energy_eV": -0.47}}, {"form": "in place of Ru, 0.9 Å from the plane", "such_places_per_nm2": 2.96, "r²SCAN": {"site_without_the_guest": {"neighbours": "1 N at a mean 2.03 Å and 9 Ru at a mean 2.67 Å", "Voronoi_volume_A3": 12.9}, "guest_off_that_site_A": 0.48, "guest_to_neighbours_A": {"N": [2.0, 2.36, 2.48], "Ru": [2.58, 2.71, 2.73, 2.74, 2.77, 2.79, 2.79, 2.83, 2.93]}, "guest_Voronoi_volume_A3": 12.5, "largest_move_of_the_host_A": 0.3, "guest_Bader_charge_e": 1.17, "guest_Hirshfeld_moment_muB": 0.0, "segregation_energy_eV": -0.34}}, {"form": "in place of Ru, 0.9 Å from the plane", "such_places_per_nm2": 2.96, "r²SCAN": {"site_without_the_guest": {"neighbours": "1 N at a mean 2.00 Å and 9 Ru at a mean 2.66 Å", "Voronoi_volume_A3": 12.8}, "guest_to_neighbours_A": {"N": [2.0], "Ru": [2.56, 2.59, 2.64, 2.67, 2.69, 2.7, 2.71, 2.71, 2.76]}, "guest_Voronoi_volume_A3": 12.9, "largest_move_of_the_host_A": 0.05, "guest_Bader_charge_e": 1.06, "guest_Hirshfeld_moment_muB": 0.0, "segregation_energy_eV": -0.31}}, {"form": "in place of Ru, 2.9 Å from the plane (the roomiest site)", "such_places_per_nm2": 0.99, "r²SCAN": {"site_without_the_guest": {"neighbours": "12 Ru at a mean 2.68 Å and 1 N at a mean 3.62 Å", "Voronoi_volume_A3": 13.6}, "guest_to_neighbours_A": {"Ru": [2.62, 2.63, 2.63, 2.68, 2.68, 2.68, 2.7, 2.7, 2.7, 2.71, 2.71, 2.71]}, "guest_Voronoi_volume_A3": 13.6, "largest_move_of_the_host_A": 0.05, "guest_Bader_charge_e": 0.88, "guest_Hirshfeld_moment_muB": 0.0, "segregation_energy_eV": -0.13}}], "lowest_form": {"segregation_energy_eV": {"r²SCAN": -1.0, "PBEsol": -1.15, "RPBE": -0.95}, "agreement": "The methods agree on the sign. In r²SCAN, PBEsol and RPBE the interface binds the guest. They span 0.20 eV, or 17% of the largest."}, "cohesion": {"method": "The cell is parted between its two materials by 13 Å of vacuum, with a dipole correction, and relaxed. The change in the work of separation is the guest's energy on the faces less that in its lowest form at the interface (Rice and Wang's measure), so a positive one strengthens it and a negative one embrittles it. This is ideal brittle parting, with no plasticity, and it matters only as far as the guest gathers there. r²SCAN relaxed 3 of the potential's forms on the faces. The two materials stay joined at the cell's second interface.", "lab_check": "This sort missed its lab check, of the sign of a guest's effect on adhesion. With the guest in the lowest form that counted on either face, r²SCAN (in some cases r²SCAN+rVV10) had the right sign in 12 of 13 cases where it lowers a measured adhesion, and in 6 of 11 where it raises one (3 of 11 before we found values on oxides' faces unsound, and stopped counting them). With the guest kept on the wire's face those were 9 of 13 and 9 of 11. Most of the measurements are loose, and a bare face can be far more reactive than a real one.", "with_the_guest_on_the_face_of_the_wire": {"form": "in place of Ru, 2.0 Å beneath the outermost plane of the face of Ru", "r²SCAN": {"site_without_the_guest": {"neighbours": "12 Ru at a mean 2.66 Å", "Voronoi_volume_A3": 13.2}, "guest_to_neighbours_A": {"Ru": [2.57, 2.57, 2.57, 2.67, 2.68, 2.68, 2.72, 2.72, 2.72, 2.72, 2.72, 2.72]}, "guest_Voronoi_volume_A3": 13.4, "largest_move_of_the_host_A": 0.02, "guest_Bader_charge_e": 0.92, "guest_Hirshfeld_moment_muB": 0.0, "change_in_work_function_eV": -0.05, "segregation_energy_eV": -0.41}, "PBEsol": {"guest_Hirshfeld_moment_muB": 0.0}, "RPBE": {"guest_Hirshfeld_moment_muB": 0.0}, "change_in_work_of_separation_eV_per_guest": {"r²SCAN": 0.59, "PBEsol": 0.79, "RPBE": 0.58}, "at_this_coverage": {"r²SCAN": {"J_m2": 0.09, "percent_of_the_clean_work": 3.5}}, "agreement": "The methods agree on the sign. In r²SCAN, PBEsol and RPBE it raises the work of this parting, which isn't the easiest. They span 0.21 eV, or 27% of the largest."}, "with_the_guest_on_the_face_of_the_other_material": {"form": "added, 1.0 Å beyond the outermost plane of the face of TiN", "r²SCAN": {"guest_to_neighbours_A": {"N": [1.86, 1.86, 1.86]}, "largest_move_of_the_host_A": 0.3, "guest_Bader_charge_e": 1.71, "guest_Hirshfeld_moment_muB": 0.76, "change_in_work_function_eV": -1.54, "segregation_energy_eV": -0.45}, "PBEsol": {"guest_Hirshfeld_moment_muB": 0.53}, "RPBE": {"guest_Hirshfeld_moment_muB": 0.62}, "change_in_work_of_separation_eV_per_guest": {"r²SCAN": 0.54, "PBEsol": 0.06, "RPBE": 0.47}, "at_this_coverage": {"r²SCAN": {"J_m2": 0.09, "percent_of_the_clean_work": 3.2}}, "agreement": "The methods agree on the sign. In r²SCAN, PBEsol and RPBE it raises the work of separation of the interface. They span 0.48 eV, or 89% of the largest."}}, "structure": {"about": "The lowest form at the interface, relaxed in r²SCAN, in Å, from the guest outwards. The interface is normal to z.", "cell": [[10.817, 0.0, 0.0], [-5.409, 9.368, 0.0], [0.0, 0.0, 21.232]], "atoms": "Mo 0.00 0.00 0.00; N -0.98 -1.19 1.45; N -0.14 1.69 1.28; N 1.86 -0.44 1.45; Ru -1.42 -2.23 -0.32; Ru 2.65 0.01 -0.38; Ru 1.29 -2.33 -0.34; Ru 1.39 2.42 -0.24; Ru 1.28 -0.68 -2.40; Ru -1.38 -0.66 -2.35; Ru -2.81 0.19 -0.33; Ru -0.05 1.65 -2.35; Ru -1.38 2.51 -0.25; Ti -1.44 0.48 2.54; Ti 0.71 -1.69 2.49; Ti 1.54 1.26 2.51; N -3.09 0.96 1.54; N 0.27 0.02 3.78; N 1.09 -3.38 1.45; Ru -0.06 -3.02 -2.38; Ru 2.65 1.66 -2.38; N 2.78 2.44 1.44; Ru -2.73 1.67 -2.39; Ti -2.20 -2.41 2.52; Ti -0.61 3.37 2.47; Ti 3.57 -0.91 2.45; Ru -0.07 0.11 -4.50; Ru -0.04 -4.59 -0.30; N -3.88 -1.94 1.60; Ru 4.02 -2.29 -0.38; Ru -4.09 -2.18 -0.37; N -1.79 -4.07 1.45; N -2.26 3.83 1.46; Ru 4.00 2.42 -0.30; Ru 2.65 -3.02 -2.43; N -2.64 -0.70 3.82; N -1.80 2.17 3.79; Ru 4.01 -0.69 -2.43; Ru -2.76 -3.02 -2.41; N -0.55 -2.87 3.79; Ru -4.10 -0.67 -2.42; Ru -4.12 2.46 -0.33; Ru 1.30 3.98 -2.40; Ru -1.39 3.99 -2.39; N 1.11 2.89 3.78; N 0.66 4.60 1.56; N 2.35 -2.16 3.81; Ti -4.31 -0.26 2.47; N 3.17 0.73 3.79; N 3.98 -2.61 1.59; Ti -3.52 2.63 2.51; N 4.86 0.27 1.58; Ru 1.28 -2.25 -4.53; Ti -0.14 -4.56 2.54; Ru -1.42 -2.24 -4.52; Ti -0.96 -1.21 5.01; Ru 2.64 0.10 -4.54; Ti -0.13 1.69 4.99; Ru 1.29 2.44 -4.52; Ru 5.30 0.09 -0.37; Ru -2.77 0.11 -4.54; Ru -2.70 -4.56 -0.35; Ru -1.41 2.45 -4.53; Ti 2.74 -3.84 2.51; Ti 2.34 4.13 2.50; Ru 2.71 -4.62 -0.35; Ti 1.93 -0.48 5.00; Ti -3.05 0.98 5.01; Ti 1.10 -3.37 5.00; Ru -5.45 1.66 -2.40; N -5.17 3.15 1.40; Ru -4.11 4.01 -2.38; Ti 2.80 2.42 5.01; N -4.73 1.45 3.82; N -1.38 0.48 6.18; Ru -0.07 -4.58 -4.52; Ru 3.99 -2.25 -4.54; N 0.71 -1.68 6.21; N 1.54 1.20 6.18; Ru 3.99 2.44 -4.51; Ru -4.12 -2.23 -4.54; Ru -4.12 2.45 -4.51; Ru 5.36 -3.02 -2.43; Ti -3.87 -1.90 5.04; N 5.26 -1.43 3.85; Ti -2.23 3.86 5.00; Ti -1.78 -4.10 5.01; Ti 0.71 4.56 5.00; Ru 1.27 -0.67 -6.68; Ru -1.42 -0.68 -6.67; Ru -0.08 1.67 -6.67; Ti 5.64 -3.10 2.47; N -3.88 4.33 3.79; Ru 2.64 -4.58 -4.52; Ti 4.02 -2.64 5.03; Ti 4.84 0.25 5.03; Ru 5.34 0.11 -4.53; N -2.20 -2.40 6.22; N -0.54 3.37 6.18; Ru 5.47 -4.58 -0.35; Ti -6.39 1.96 2.53; N 4.44 -4.32 3.81; N 3.63 -0.96 6.25; Ru -0.08 -3.01 -6.69; Ru 2.62 1.68 -6.67; Ru -2.78 1.66 -6.67; Ti 0.28 -0.02 7.53; N -3.46 2.65 6.21; N -4.30 -0.25 6.25; N -0.12 -4.56 6.23; Ru 2.62 -3.01 -6.69; Ru 3.98 -0.67 -6.68; N 2.38 4.10 6.21; N 2.79 -3.84 6.22; Ti -5.12 3.15 5.01; Ru -2.79 -3.02 -6.69; Ru -4.14 -0.68 -6.68; Ru 1.27 4.01 -6.68; Ru -1.44 4.01 -6.68; Ti -1.77 2.19 7.53; Ti -0.51 -2.89 7.49; Ti -2.62 -0.68 7.58; Ti 1.16 2.86 7.53; Ti 2.38 -2.20 7.50; Ru -6.80 3.99 -2.38; Ti 3.19 0.68 7.58; Ru 5.35 -4.58 -4.54; N -0.11 1.68 8.40; N -6.80 3.61 3.80; N -0.95 -1.21 8.46; N 1.92 -0.52 8.46; Ru -0.09 0.12 -8.78; Ru -5.48 1.67 -6.69; Ru -4.14 4.01 -6.69; Ti -4.71 1.47 7.50; N 5.69 -3.11 6.24; N 7.36 -3.59 3.82; N -3.03 1.02 8.46; Ru 5.32 -3.01 -6.68; N -6.37 1.93 6.22; Ru 2.62 0.12 -8.79; Ru 1.26 -2.22 -8.82; Ru 1.25 2.46 -8.78; Ru -1.46 -2.24 -8.81; Ru -2.80 0.10 -8.79; Ru -1.45 2.45 -8.78; N 2.81 2.39 8.46; N 1.14 -3.38 8.61; Ti 5.30 -1.44 7.62; Ti -3.86 4.31 7.49; N -2.19 3.86 8.46; N -3.80 -1.95 8.62; N 0.78 4.54 8.46; N -1.76 -4.08 8.61; Ti 4.51 -4.33 7.58; N 4.00 -2.67 8.62; N 4.88 0.30 8.62; Ru 3.96 -2.22 -8.83; Ru -0.10 -4.57 -8.82; Ru 3.98 2.45 -8.81; Ru -4.15 2.45 -8.82; Ru 2.60 -4.55 -8.81; Ru 5.32 0.11 -8.82; Ru 8.05 -4.58 -4.52; Ru -6.84 4.01 -6.69; Ru 1.32 -0.60 10.39; N -5.11 3.13 8.61; Ru -1.39 -0.72 10.38; Ru -0.11 1.68 10.39; Ti -6.77 3.62 7.49; Ru -0.07 -3.01 10.36; Ru 2.61 1.77 10.38; Ru -2.80 1.58 10.39; Ru 2.56 -2.98 10.27; Ru -2.81 -3.05 10.27; Ru 3.97 -0.57 10.34; Ru -4.10 -0.73 10.34; Ti 7.42 -3.60 7.50; Ru 1.15 4.06 10.39; Ru -1.55 3.98 10.38; Ru 5.30 -4.56 -8.79; Ru 6.66 -2.24 -8.82; Ru -5.48 1.70 10.27; Ru -4.20 3.99 10.36; Ru 5.21 -3.03 10.34; Ru 8.01 -4.57 -8.82; Ru -6.88 4.06 10.36"}, "run_times": ["relaxations with the learned potential PET-MAD, which propose the guest's sites, 3 runs (96 to 187 atoms): 102 to 280 s each on 16 vCPUs (AMD EPYC, Intel Xeon).", "r²SCAN relaxation, 4 runs (96 to 97 atoms): 80 to 563 s each on 8 vCPUs (AMD EPYC, Intel Xeon).", "r²SCAN single point, with a search for lower electronic states, in the DFT code, 2 runs (96 atoms): 664 to 874 s each on 8 vCPUs (AMD EPYC).", "PBEsol stresses of the perfect crystal, for its lattice, in the DFT code (2 atoms): 13 s on 16 vCPUs (AMD EPYC).", "PBEsol single point, with a search for lower electronic states, in the DFT code, 2 runs (96 atoms): 578 to 681 s each on 8 vCPUs (AMD EPYC).", "RPBE stresses of the perfect crystal, for its lattice, in the DFT code (2 atoms): 13 s on 16 vCPUs (AMD EPYC).", "RPBE single point, with a search for lower electronic states, in the DFT code, 2 runs (96 atoms): 578 to 588 s each on 8 vCPUs (AMD EPYC).", "r²SCAN relaxation, 9 runs (187 atoms): 233 to 422 s each on 16 vCPUs (AMD EPYC, Intel Xeon).", "r²SCAN relaxation, 6 runs (187 to 188 atoms): 14 to 41 s each on one H200.", "r²SCAN single point, with a search for lower electronic states, in the DFT code, 8 runs (187 atoms): 1,050 to 1,886 s each on 16 vCPUs (AMD EPYC).", "PBEsol single point, with a search for lower electronic states, in the DFT code, 6 runs (187 to 188 atoms): 29 to 45 s each on one H200.", "RPBE single point, with a search for lower electronic states, in the DFT code, 6 runs (187 to 188 atoms): 29 to 40 s each on one H200.", "r²SCAN single point, with a search for lower electronic states, in the DFT code, 5 runs (187 to 188 atoms): 72 to 130 s each on one H200."]}